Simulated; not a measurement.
{"formula": "CaRu3O12", "space_group": "R3c", "property": "surface energy and work function", "of": {"face": "(0 1 -1 2)", "terminations": ["O (out of RuO2), with O at 1.06 Å, Ru (out of RuO) at 1.45 Å and O at 2.16 Å beneath it as cut", "O (out of RuO), with RuO (out of RuO2) at 1.46 Å and O at 1.69 Å beneath it as cut"]}, "method": {"name": "r²SCAN on a slab", "program": "dft"}, "notes": ["The cut isn't flat, but goes round some atoms.", "The cut breaks 2.2 Ca–O (2.33 Å) bonds per nm², for the two new faces together.", "The slab's two sides differ, so its energy and stress are their means, and any pair of numbers is in the order of the terminations.", "The slab is bare and stoichiometric. A learned potential (PET-OMat) chose its cut and starting positions, from which r²SCAN relaxed it, with its middle held.", "The remaining notes are on the crystal's structure and ground state.", "Without a U, r²SCAN can turn an insulating oxide or halide with moments into a metal.", "r²SCAN can give a metal moments that are too large, or that the real one lacks, and can choose the wrong order."], "caution": "Some of these results are doubtful; see the notes after them.", "values": {"mean_surface_energy_J_per_m2": null, "work_function_eV": null}, "structure": {"cell": {"a": 9.501, "c": 22.873}, "sites": [["Ca", "6a", 0, 0, 0], ["Ru", "18b", 0.0457, 0.3056, 0.3717], ["O", "18b", 0.0398, 0.2067, 0.4357], ["O", "18b", 0.1322, 0.4279, 0.7101], ["O", "18b", 0.161, 0.4873, 0.9824], ["O", "18b", 0.2073, 0.1084, 0.6907]], "relaxed_in": "r²SCAN", "starting_structure": "a calculated one from the Alexandria database", "slab": {"atoms": 64, "thickness_A": 13.4, "surface_cell": {"a": 9.5, "b": 9.39, "gamma": 90.0}}}, "ground_state": {"method": "r²SCAN", "program": "dft", "energy_above_hull_meV_per_atom": 134, "magnetic_order": "ferromagnetic"}, "notes_on_the_results": {"notes": ["More than 3.5 Å below the face, neighbouring atoms move 0.7 Å against each other as the slab relaxes, so it may no longer be a piece of this crystal. So its figures are unreliable, and none is given as a value.", "The remaining notes are on the crystal's structure and ground state.", "The ground state's Fermi level lies about 0.3 eV above a gap of about 2.4 eV, with 4 electrons between them for every 32 atoms."], "on_the_method": {"known_error": "None applies, since it gives no value."}}, "run_times": {"this_property": ["The learned potential PET-OMat, first guess at the structure, which DFT may not use (32 atoms): 15 s on 4 vCPUs (AMD EPYC).", "The learned potential PET-OMat, screening and relaxations of candidate slabs, 4 runs: from 2.8 min (at most 96 atoms, 1 face) to 8.6 min (at most 96 atoms, 8 faces) on 16 vCPUs (AMD EPYC), summing to 24 min.", "r²SCAN relaxation in a fixed cell, 4 runs (spin-polarised, cell with vacuum): from 10 min (64 atoms, 16 k-points, 13 steps) to 28 min (64 atoms, 16 k-points, 28 steps) on 16 vCPUs (AMD EPYC), summing to 80 min.", "r²SCAN single point, 7 runs (spin-polarised): from 5.2 min (64 atoms, 36 k-points, cell with vacuum) to 10 min (96 atoms, 30 k-points, cell with vacuum) on 16 vCPUs (AMD EPYC), summing to 48 min.", "Together these used 41 vCPU-hours.", "These runs were for 4 cuts of its faces together."]}}